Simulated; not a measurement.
{"formula": "Zn2MnTa2O8", "space_group": "C2/c", "property": "shifts of the vibrations at Γ with pressure", "method": {"name": "harmonic modes at Γ, from force constants by displacements in r²SCAN+U, in cells with 2% less and more volume, with the shape and atoms relaxed, in the same magnetic order", "program": "The DFT code, with our own scripts for the modes and their slopes", "known_error": "We haven't tested a magnet's slopes against measurement, but in 14 insulators without moments, half of 62 measured slopes, all under 10 cm⁻¹ per GPa, were met within 0.4."}, "notes": ["A Grüneisen parameter is −d ln ν/d ln V, and a slope is that times the frequency over the bulk modulus, both at zero pressure and 0 K.", "In our tests, two codes' Grüneisen parameters differed by up to 0.15 for lines above 170 cm⁻¹, and mostly by up to 0.4 for those from 90 to 150, and none under 90 was compared. For a line near 90 cm⁻¹ that pressure softens fast, they were −5.9 and −4.4.", "Polar modes are taken at their transverse frequencies.", "The cell's angles change too, so the axes' changes needn't add up to the volume's.", "The values leave out spin–orbit coupling.", "The remaining notes are on the crystal's structure and ground state.", "In our tests on oxides of divalent Mn or Ni, the gap in r²SCAN with a U was mostly too narrow, by up to 1.8 eV.", "r²SCAN+U can choose the wrong magnetic order, or give one to a crystal that really has none."], "values": {"highest_mode_slope_cm-1_per_GPa": 3.1, "highest_mode_gruneisen_parameter": 0.53, "least_gruneisen_parameter_of_modes_from_50_cm-1": -0.27, "modes": [{"frequency_cm-1": 62, "symmetry": "Ag", "allowed_in": "Raman", "gruneisen_parameter": 1.3, "slope_cm-1_per_GPa": 0.6, "kinetic_energy_and_motion": "Ta 68%, O 16%, Zn 16%"}, {"frequency_cm-1": 64, "symmetry": "Bg", "allowed_in": "Raman", "gruneisen_parameter": 1.8, "slope_cm-1_per_GPa": 0.8, "kinetic_energy_and_motion": "Ta 56%, Zn 27%, O 17%"}, {"frequency_cm-1": 79, "symmetry": "Au", "allowed_in": "infrared", "gruneisen_parameter": 0.0, "slope_cm-1_per_GPa": 0.0, "kinetic_energy_and_motion": "Zn 48%, Ta 46%"}, {"frequency_cm-1": 97, "symmetry": "Bg", "allowed_in": "Raman", "gruneisen_parameter": 0.6, "slope_cm-1_per_GPa": 0.4, "kinetic_energy_and_motion": "Ta 51%, Zn 41%"}, {"frequency_cm-1": 102, "symmetry": "Ag", "allowed_in": "Raman", "gruneisen_parameter": 0.7, "slope_cm-1_per_GPa": 0.5, "kinetic_energy_and_motion": "Zn 76%"}, {"frequency_cm-1": 110, "symmetry": "Bu", "allowed_in": "infrared", "gruneisen_parameter": 0.3, "slope_cm-1_per_GPa": 0.2, "kinetic_energy_and_motion": "Zn 64%, Ta 19%, O 16%"}, {"frequency_cm-1": 115, "symmetry": "Bu", "allowed_in": "infrared", "gruneisen_parameter": 0.4, "slope_cm-1_per_GPa": 0.3, "kinetic_energy_and_motion": "Ta 29%, O 26%, Zn 23%"}, {"frequency_cm-1": 115, "symmetry": "Au", "allowed_in": "infrared", "gruneisen_parameter": 1.2, "slope_cm-1_per_GPa": 0.9, "kinetic_energy_and_motion": "Zn 51%, Mn 18%, O 18%"}, {"frequency_cm-1": 121, "symmetry": "Bg", "allowed_in": "Raman", "gruneisen_parameter": 1.2, "slope_cm-1_per_GPa": 1.0, "kinetic_energy_and_motion": "Ta 50%, Zn 38%"}, {"frequency_cm-1": 122, "symmetry": "Ag", "allowed_in": "Raman", "gruneisen_parameter": 0.5, "slope_cm-1_per_GPa": 0.4, "kinetic_energy_and_motion": "Ta 49%, Zn 22%, Mn 19%"}, {"frequency_cm-1": 139, "symmetry": "Ag", "allowed_in": "Raman", "gruneisen_parameter": 1.4, "slope_cm-1_per_GPa": 1.4, "kinetic_energy_and_motion": "Ta 73%, O 21%"}, {"frequency_cm-1": 150, "symmetry": "Bg", "allowed_in": "Raman", "gruneisen_parameter": 1.7, "slope_cm-1_per_GPa": 1.8, "kinetic_energy_and_motion": "Mn 60%, Ta 19%"}, {"frequency_cm-1": 155, "symmetry": "Bg", "allowed_in": "Raman", "gruneisen_parameter": 0.8, "slope_cm-1_per_GPa": 0.8, "kinetic_energy_and_motion": "O 52%, Mn 26%, Zn 17%"}, {"frequency_cm-1": 158, "symmetry": "Bu", "allowed_in": "infrared", "gruneisen_parameter": 1.1, "slope_cm-1_per_GPa": 1.2, "kinetic_energy_and_motion": "Ta 41%, Mn 29%, O 24%"}, {"frequency_cm-1": 158, "symmetry": "Au", "allowed_in": "infrared", "gruneisen_parameter": 0.7, "slope_cm-1_per_GPa": 0.8, "kinetic_energy_and_motion": "Zn 65%, Ta 23%"}, {"frequency_cm-1": 161, "symmetry": "Ag", "allowed_in": "Raman", "gruneisen_parameter": 0.9, "slope_cm-1_per_GPa": 1.0, "kinetic_energy_and_motion": "Zn 75%"}, {"frequency_cm-1": 166, "symmetry": "Au", "allowed_in": "infrared", "gruneisen_parameter": 0.9, "slope_cm-1_per_GPa": 1.0, "kinetic_energy_and_motion": "Zn 45%, O 33%, Ta 22%"}, {"frequency_cm-1": 167, "symmetry": "Bu", "allowed_in": "infrared", "gruneisen_parameter": 2.0, "slope_cm-1_per_GPa": 2.4, "kinetic_energy_and_motion": "Zn 28%, Mn 27%, O 23%"}, {"frequency_cm-1": 185, "symmetry": "Bg", "allowed_in": "Raman", "gruneisen_parameter": 0.88, "slope_cm-1_per_GPa": 1.1, "kinetic_energy_and_motion": "Ta 44%, O 27%, Mn 21%"}, {"frequency_cm-1": 185, "symmetry": "Bu", "allowed_in": "infrared", "gruneisen_parameter": 0.51, "slope_cm-1_per_GPa": 0.7, "kinetic_energy_and_motion": "Mn 47%, O 39%"}, {"frequency_cm-1": 187, "symmetry": "Au", "allowed_in": "infrared", "gruneisen_parameter": 2.01, "slope_cm-1_per_GPa": 2.6, "kinetic_energy_and_motion": "Mn 62%, Ta 21%"}, {"frequency_cm-1": 188, "symmetry": "Ag", "allowed_in": "Raman", "gruneisen_parameter": 1.12, "slope_cm-1_per_GPa": 1.5, "kinetic_energy_and_motion": "Zn 55%, Mn 22%"}, {"frequency_cm-1": 211, "symmetry": "Ag", "allowed_in": "Raman", "gruneisen_parameter": 1.83, "slope_cm-1_per_GPa": 2.7, "kinetic_energy_and_motion": "Mn 40%, Ta 31%, Zn 19%"}, {"frequency_cm-1": 215, "symmetry": "Bg", "allowed_in": "Raman", "gruneisen_parameter": 1.3, "slope_cm-1_per_GPa": 1.9, "kinetic_energy_and_motion": "Mn 52%, Zn 29%"}, {"frequency_cm-1": 219, "symmetry": "Au", "allowed_in": "infrared", "gruneisen_parameter": 0.58, "slope_cm-1_per_GPa": 0.9, "kinetic_energy_and_motion": "Ta 75%"}, {"frequency_cm-1": 224, "symmetry": "Au", "allowed_in": "infrared", "gruneisen_parameter": 0.76, "slope_cm-1_per_GPa": 1.2, "kinetic_energy_and_motion": "O 48%, Zn 32%, Ta 20%"}, {"frequency_cm-1": 225, "symmetry": "Bu", "allowed_in": "infrared", "gruneisen_parameter": 0.8, "slope_cm-1_per_GPa": 1.3, "kinetic_energy_and_motion": "Zn 60%, O 31%"}, {"frequency_cm-1": 240, "symmetry": "Ag", "allowed_in": "Raman", "gruneisen_parameter": 0.72, "slope_cm-1_per_GPa": 1.2, "kinetic_energy_and_motion": "O 81%"}, {"frequency_cm-1": 240, "symmetry": "Bu", "allowed_in": "infrared", "gruneisen_parameter": 0.72, "slope_cm-1_per_GPa": 1.2, "kinetic_energy_and_motion": "O 54%, Mn 27%"}, {"frequency_cm-1": 262, "symmetry": "Bg", "allowed_in": "Raman", "gruneisen_parameter": 0.86, "slope_cm-1_per_GPa": 1.6, "kinetic_energy_and_motion": "Zn 74%"}, {"frequency_cm-1": 268, "symmetry": "Bu", "allowed_in": "infrared", "gruneisen_parameter": 0.71, "slope_cm-1_per_GPa": 1.3, "kinetic_energy_and_motion": "O 47%, Ta 27%, Zn 20%"}, {"frequency_cm-1": 269, "symmetry": "Bg", "allowed_in": "Raman", "gruneisen_parameter": 0.94, "slope_cm-1_per_GPa": 1.8, "kinetic_energy_and_motion": "O 91%"}, {"frequency_cm-1": 273, "symmetry": "Ag", "allowed_in": "Raman", "gruneisen_parameter": 0.6, "slope_cm-1_per_GPa": 1.1, "kinetic_energy_and_motion": "O 85%"}, {"frequency_cm-1": 276, "symmetry": "Au", "allowed_in": "infrared", "gruneisen_parameter": 0.61, "slope_cm-1_per_GPa": 1.2, "kinetic_energy_and_motion": "O 94%"}, {"frequency_cm-1": 276, "symmetry": "Bg", "allowed_in": "Raman", "gruneisen_parameter": 0.86, "slope_cm-1_per_GPa": 1.7, "kinetic_energy_and_motion": "O 46%, Zn 19%, Mn 18%"}, {"frequency_cm-1": 286, "symmetry": "Bu", "allowed_in": "infrared", "gruneisen_parameter": -0.27, "slope_cm-1_per_GPa": -0.5, "kinetic_energy_and_motion": "O 87%"}, {"frequency_cm-1": 291, "symmetry": "Bg", "allowed_in": "Raman", "gruneisen_parameter": 1.15, "slope_cm-1_per_GPa": 2.3, "kinetic_energy_and_motion": "O 73%"}, {"frequency_cm-1": 298, "symmetry": "Ag", "allowed_in": "Raman", "gruneisen_parameter": 1.56, "slope_cm-1_per_GPa": 3.2, "kinetic_energy_and_motion": "O 91%"}, {"frequency_cm-1": 301, "symmetry": "Bu", "allowed_in": "infrared", "gruneisen_parameter": 2.08, "slope_cm-1_per_GPa": 4.4, "kinetic_energy_and_motion": "O 76%"}, {"frequency_cm-1": 310, "symmetry": "Au", "allowed_in": "infrared", "gruneisen_parameter": -0.18, "slope_cm-1_per_GPa": -0.4, "kinetic_energy_and_motion": "O 95%"}, {"frequency_cm-1": 326, "symmetry": "Au", "allowed_in": "infrared", "gruneisen_parameter": 0.74, "slope_cm-1_per_GPa": 1.7, "kinetic_energy_and_motion": "O 94%"}, {"frequency_cm-1": 327, "symmetry": "Ag", "allowed_in": "Raman", "gruneisen_parameter": 0.44, "slope_cm-1_per_GPa": 1.0, "kinetic_energy_and_motion": "O 94%"}, {"frequency_cm-1": 341, "symmetry": "Bg", "allowed_in": "Raman", "gruneisen_parameter": 1.28, "slope_cm-1_per_GPa": 3.0, "kinetic_energy_and_motion": "O 73%, Zn 17%"}, {"frequency_cm-1": 381, "symmetry": "Bu", "allowed_in": "infrared", "gruneisen_parameter": 1.41, "slope_cm-1_per_GPa": 3.8, "kinetic_energy_and_motion": "O 82%; stretches Zn–O"}, {"frequency_cm-1": 383, "symmetry": "Au", "allowed_in": "infrared", "gruneisen_parameter": 1.2, "slope_cm-1_per_GPa": 3.2, "kinetic_energy_and_motion": "O 93%"}, {"frequency_cm-1": 387, "symmetry": "Bg", "allowed_in": "Raman", "gruneisen_parameter": 0.87, "slope_cm-1_per_GPa": 2.4, "kinetic_energy_and_motion": "O 96%"}, {"frequency_cm-1": 387, "symmetry": "Ag", "allowed_in": "Raman", "gruneisen_parameter": 0.75, "slope_cm-1_per_GPa": 2.0, "kinetic_energy_and_motion": "O 94%; stretches Zn–O"}, {"frequency_cm-1": 410, "symmetry": "Ag", "allowed_in": "Raman", "gruneisen_parameter": 0.77, "slope_cm-1_per_GPa": 2.2, "kinetic_energy_and_motion": "O 96%"}, {"frequency_cm-1": 413, "symmetry": "Bu", "allowed_in": "infrared", "gruneisen_parameter": 0.63, "slope_cm-1_per_GPa": 1.8, "kinetic_energy_and_motion": "O 86%"}, {"frequency_cm-1": 427, "symmetry": "Au", "allowed_in": "infrared", "gruneisen_parameter": 1.36, "slope_cm-1_per_GPa": 4.0, "kinetic_energy_and_motion": "O 96%"}, {"frequency_cm-1": 446, "symmetry": "Bg", "allowed_in": "Raman", "gruneisen_parameter": 1.22, "slope_cm-1_per_GPa": 3.8, "kinetic_energy_and_motion": "O 95%"}, {"frequency_cm-1": 471, "symmetry": "Au", "allowed_in": "infrared", "gruneisen_parameter": 1.19, "slope_cm-1_per_GPa": 3.9, "kinetic_energy_and_motion": "O 92%; stretches Zn–O"}, {"frequency_cm-1": 489, "symmetry": "Bu", "allowed_in": "infrared", "gruneisen_parameter": 1.02, "slope_cm-1_per_GPa": 3.5, "kinetic_energy_and_motion": "O 91%; stretches Zn–O"}, {"frequency_cm-1": 500, "symmetry": "Bg", "allowed_in": "Raman", "gruneisen_parameter": 0.97, "slope_cm-1_per_GPa": 3.4, "kinetic_energy_and_motion": "O 97%; stretches Ta–O"}, {"frequency_cm-1": 504, "symmetry": "Bu", "allowed_in": "infrared", "gruneisen_parameter": 1.0, "slope_cm-1_per_GPa": 3.5, "kinetic_energy_and_motion": "O 93%; stretches Ta–O and Zn–O"}, {"frequency_cm-1": 505, "symmetry": "Ag", "allowed_in": "Raman", "gruneisen_parameter": 1.21, "slope_cm-1_per_GPa": 4.2, "kinetic_energy_and_motion": "O 94%; stretches Ta–O and Zn–O"}, {"frequency_cm-1": 519, "symmetry": "Ag", "allowed_in": "Raman", "gruneisen_parameter": 1.08, "slope_cm-1_per_GPa": 3.9, "kinetic_energy_and_motion": "O 95%; stretches Zn–O and Ta–O"}, {"frequency_cm-1": 525, "symmetry": "Au", "allowed_in": "infrared", "gruneisen_parameter": 1.05, "slope_cm-1_per_GPa": 3.8, "kinetic_energy_and_motion": "O 98%; stretches Ta–O"}, {"frequency_cm-1": 526, "symmetry": "Bu", "allowed_in": "infrared", "gruneisen_parameter": 0.8, "slope_cm-1_per_GPa": 2.9, "kinetic_energy_and_motion": "O 99%; stretches Ta–O"}, {"frequency_cm-1": 534, "symmetry": "Ag", "allowed_in": "Raman", "gruneisen_parameter": 0.83, "slope_cm-1_per_GPa": 3.1, "kinetic_energy_and_motion": "O 98%; stretches Ta–O and Zn–O"}, {"frequency_cm-1": 536, "symmetry": "Bg", "allowed_in": "Raman", "gruneisen_parameter": 1.03, "slope_cm-1_per_GPa": 3.9, "kinetic_energy_and_motion": "O 97%; stretches Zn–O"}, {"frequency_cm-1": 552, "symmetry": "Bg", "allowed_in": "Raman", "gruneisen_parameter": 1.57, "slope_cm-1_per_GPa": 6.0, "kinetic_energy_and_motion": "O 98%; stretches Ta–O"}, {"frequency_cm-1": 572, "symmetry": "Au", "allowed_in": "infrared", "gruneisen_parameter": 1.39, "slope_cm-1_per_GPa": 5.5, "kinetic_energy_and_motion": "O 98%; stretches Ta–O"}, {"frequency_cm-1": 606, "symmetry": "Ag", "allowed_in": "Raman", "gruneisen_parameter": 1.1, "slope_cm-1_per_GPa": 4.7, "kinetic_energy_and_motion": "O 95%; stretches Ta–O"}, {"frequency_cm-1": 620, "symmetry": "Bu", "allowed_in": "infrared", "gruneisen_parameter": 1.11, "slope_cm-1_per_GPa": 4.8, "kinetic_energy_and_motion": "O 98%; stretches Ta–O"}, {"frequency_cm-1": 629, "symmetry": "Bg", "allowed_in": "Raman", "gruneisen_parameter": 0.71, "slope_cm-1_per_GPa": 3.1, "kinetic_energy_and_motion": "O 98%; stretches Zn–O and Ta–O"}, {"frequency_cm-1": 635, "symmetry": "Au", "allowed_in": "infrared", "gruneisen_parameter": 0.83, "slope_cm-1_per_GPa": 3.7, "kinetic_energy_and_motion": "O 97%; stretches Ta–O and Zn–O"}, {"frequency_cm-1": 639, "symmetry": "Bu", "allowed_in": "infrared", "gruneisen_parameter": 0.97, "slope_cm-1_per_GPa": 4.3, "kinetic_energy_and_motion": "O 95%; stretches Ta–O"}, {"frequency_cm-1": 661, "symmetry": "Au", "allowed_in": "infrared", "gruneisen_parameter": 0.79, "slope_cm-1_per_GPa": 3.6, "kinetic_energy_and_motion": "O 94%; stretches Ta–O"}, {"frequency_cm-1": 671, "symmetry": "Bg", "allowed_in": "Raman", "gruneisen_parameter": 0.93, "slope_cm-1_per_GPa": 4.4, "kinetic_energy_and_motion": "O 95%; stretches Ta–O"}, {"frequency_cm-1": 720, "symmetry": "Ag", "allowed_in": "Raman", "gruneisen_parameter": 0.95, "slope_cm-1_per_GPa": 4.8, "kinetic_energy_and_motion": "O 95%; stretches Ta–O"}, {"frequency_cm-1": 790, "symmetry": "Au", "allowed_in": "infrared", "gruneisen_parameter": 0.64, "slope_cm-1_per_GPa": 3.5, "kinetic_energy_and_motion": "O 98%; stretches Ta–O"}, {"frequency_cm-1": 802, "symmetry": "Bu", "allowed_in": "infrared", "gruneisen_parameter": 0.66, "slope_cm-1_per_GPa": 3.7, "kinetic_energy_and_motion": "O 95%; stretches Ta–O"}, {"frequency_cm-1": 806, "symmetry": "Bg", "allowed_in": "Raman", "gruneisen_parameter": 0.7, "slope_cm-1_per_GPa": 4.0, "kinetic_energy_and_motion": "O 98%; stretches Ta–O"}, {"frequency_cm-1": 849, "symmetry": "Ag", "allowed_in": "Raman", "gruneisen_parameter": 0.53, "slope_cm-1_per_GPa": 3.1, "kinetic_energy_and_motion": "O 94%; stretches Ta–O"}], "bulk_modulus_GPa": 143, "percent_change_of_axes_for_1_percent_of_volume": {"a": 0.49, "b": 0.18, "c": 0.33}}, "structure": {"cell": {"a": 19.35, "b": 5.911, "c": 5.243, "beta": 90.22}, "sites": [["Zn", "8f", 0.22, 0.1522, 0.2341], ["Mn", "4e", 0, 0.156, 0.25], ["Ta", "8f", 0.1173, 0.3404, 0.7339], ["O", "8f", 0.0609, 0.1254, 0.5935], ["O", "8f", 0.0718, 0.3908, 0.0656], ["O", "8f", 0.1805, 0.396, 0.4354], ["O", "8f", 0.1941, 0.1466, 0.8649]], "relaxed_in": "r²SCAN+U (U = 1.7 eV on Mn)", "starting_structure": "a measured one from the Crystallography Open Database"}, "ground_state": {"method": "r²SCAN+U", "program": "dft", "energy_above_hull_meV_per_atom": 8, "magnetic_order": "antiferromagnetic"}, "notes_on_the_results": {"notes": ["A separate calculation of its harmonic spectrum, by frozen waves, found no imaginary mode at its own wavevectors."]}, "run_times": {"this_property": ["r²SCAN+U relaxation in a fixed cell, 7 runs (26 atoms, 128 k-points, spin-polarised): from 90 s (4 steps) to 2.7 min (6 steps) on 16 vCPUs (AMD EPYC), summing to 15 min.", "r²SCAN+U finite-difference Γ-point phonons with their ground state, 3 runs (26 atoms, 36 k-points, spin-polarised): 13 to 17 min each on 16 vCPUs (AMD EPYC), summing to 43 min.", "Together these used 15 vCPU-hours."]}}